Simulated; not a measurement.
{"formula": "C8H24Cu5N34", "space_group": "P-1", "property": "magnetic ground state among collinear orders", "method": {"name": "r²SCAN+rVV10", "program": "dft", "known_error": "On insulators without a U in our tests, it told rightly whether a magnet has a net moment or is an antiferromagnet in 124 of 135, missed measured ordered moments by 0.4 μB on average, and gave an order to 9 of 22 that really have none. Its competing phases and elements may have used any of our builds. Put on one zero, their energies agreed within 0.13 meV per atom in nine of ten, but about one magnetic run in fifty ended in another state."}, "notes": ["The moments are spins alone, and a site's is that within a sphere whose radius is about 0.4 of its atom's shortest bond.", "A label such as Cu1 counts that element's sites, in the structure's order.", "r²SCAN makes azides too stable beside N₂. So an azide can seem stable though the real one would release energy by giving off N₂.", "Without a U, the gap in r²SCAN+rVV10 of a compound with moments on an open d shell can be several times too narrow."], "caution": "Some of these results are doubtful; see the notes after them.", "values": {"magnetic_order": "antiferromagnetic", "kind_of_order_is_decided_in_this_method": false, "net_moment_μB_per_formula_unit": 0.0, "site_moments_μB": {"Cu1": [0.58, -0.58], "Cu2": [0.49, -0.49], "Cu3": [0.54, -0.54], "N1": [0.03, -0.03], "N2": [0.05, -0.05], "N4": [0.05, -0.05], "N5": [0.05, -0.05], "N7": [0.05, -0.05], "N8": [0.03, -0.03], "N9": [0.04, -0.04], "N11": [0.08, -0.08], "N17": [0.03, -0.03]}, "list_of_orders": [{"order": "the ground state's order (spins opposed in none of the Cu1–Cu3 pairs at 3.04 Å, none of the Cu3–Cu3 pairs at 3.19 Å, all of the Cu2–Cu2 pairs at 4.89 Å and all at 8.04 Å)", "energy_meV_per_magnetic_atom": -24}, {"order": "spins opposed in none of the Cu1–Cu3 pairs at 3.04 Å, all of the Cu3–Cu3 pairs at 3.19 Å, all of the Cu2–Cu2 pairs at 4.89 Å and none at 8.04 Å", "energy_meV_per_magnetic_atom": -24}, {"order": "spins opposed in none of the Cu1–Cu3 pairs at 3.04 Å, none of the Cu3–Cu3 pairs at 3.19 Å, all of the Cu2–Cu2 pairs at 4.89 Å and none at 8.04 Å", "energy_meV_per_magnetic_atom": -24}, {"order": "spins opposed in all of the Cu1–Cu3 pairs at 3.04 Å, all of the Cu3–Cu3 pairs at 3.19 Å, all of the Cu2–Cu2 pairs at 4.89 Å and all at 8.04 Å", "energy_meV_per_magnetic_atom": -20}, {"order": "parallel spins (0.6 μB on only 3/5 of the Cu)", "energy_meV_per_magnetic_atom": 0}]}, "structure": {"cell": {"a": 7.543, "b": 9.247, "c": 11.048, "alpha": 112.08, "beta": 91.33, "gamma": 94.96}, "sites": [["Cu", "1a", 0, 0, 0], ["Cu", "2i", 0.3098, 0.6344, 0.1797], ["Cu", "2i", 0.3595, 0.9031, 0.0543], ["C", "2i", -0.0071, 0.6828, 0.3237], ["C", "2i", 0.1506, 0.751, 0.4212], ["C", "2i", 0.2798, 0.5021, 0.3742], ["C", "2i", 0.4677, 0.746, 0.4534], ["N", "2i", 0.0524, 0.6717, 0.194], ["N", "2i", 0.139, 0.9844, 0.149], ["N", "2i", 0.1524, 0.074, 0.2624], ["N", "2i", 0.1675, 0.1534, 0.371], ["N", "2i", 0.1947, 0.8906, 0.9044], ["N", "2i", 0.1904, 0.7807, 0.802], ["N", "2i", 0.1944, 0.6767, 0.7045], ["N", "2i", 0.1895, 0.277, 0.0438], ["N", "2i", 0.2414, 0.0609, 0.7137], ["N", "2i", 0.2713, 0.5868, 0.9886], ["N", "2i", 0.3057, 0.6617, 0.3725], ["N", "2i", 0.3227, 0.2267, 0.0528], ["N", "2i", 0.3682, 0.5154, 0.9109], ["N", "2i", 0.3877, 0.0886, 0.7536], ["N", "2i", 0.4555, 0.4462, 0.8267], ["N", "2i", 0.4535, 0.1706, 0.0688], ["N", "2i", 0.4568, 0.8816, 0.2104], ["H", "2i", 0.0225, 0.4153, 0.8798], ["H", "2i", 0.0562, 0.4343, 0.6829], ["H", "2i", 0.038, 0.7729, 0.1791], ["H", "2i", 0.1154, 0.2427, 0.6473], ["H", "2i", 0.1204, 0.7515, 0.5175], ["H", "2i", 0.1897, 0.8723, 0.4322], ["H", "2i", 0.1625, 0.4361, 0.3127], ["H", "2i", 0.2632, 0.509, 0.4743], ["H", "2i", 0.3965, 0.4417, 0.3363], ["H", "2i", 0.4181, 0.3176, 0.5848], ["H", "2i", 0.4535, 0.7556, 0.5546], ["H", "2i", 0.4888, 0.8632, 0.4518]], "relaxed_in": "r²SCAN+rVV10", "starting_structure": "a measured one from the Crystallography Open Database"}, "ground_state": {"method": "r²SCAN+rVV10", "program": "dft", "energy_above_hull_meV_per_atom": 376}, "notes_on_the_results": {"notes": ["By their coarse meshes of k-points, the list's energies can be several meV off.", "Its volume ends 6% smaller than in the measured structure from which it began. The calculation leaves out thermal and zero-point expansion.", "The magnetic order is undecided, since the lowest states are too close to rank with confidence. One of them has a net moment of 1.0 μB per formula unit, and the values are for another. Spins are parallel out to 4.93 Å, and opposed in all of the Cu2–Cu2 pairs at 4.95 Å and in none of the Cu1–Cu2 pairs at 5.20 Å.", "This is the lowest state found from 20 collinear starts. The list's distances and energies, per Cu, are from rougher runs with fewer k-points, on the structure relaxed from parallel spins. With the two compared states relaxed and with the full k-points, this state lies 28 meV per Cu below parallel spins. The gap depends on the order: in r²SCAN+rVV10 and on the same k-points, another state, with a net moment of 1.0 μB per formula unit, has a gap that is 0.08 eV wider. The list leaves out further states, from −24 up."]}}